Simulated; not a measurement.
{"title": "Selective deposition: the packing of a layer of HexSH [hexanethiol] on bare W(110)", "series": [{"series": "Selective deposition: a layer of HexSH [hexanethiol] on each surface", "what_changes": "the surface"}, {"series": "Selective deposition: a layer of each inhibitor on bare W(110)", "what_changes": "the inhibitor"}], "layer": "a layer of C₆H₁₃S from HexSH, held by S–W bonds", "equation": "HexSH → C₆H₁₃S* + ½ H₂", "notation": "A star marks what is bound to the surface.", "method": {"slab": "The slab was cut from the bulk crystal, with 4 atomic layers. The lowest 2 are held at the bulk's places. Its pattern was then repeated in a wider cell. For this record DFT relaxed all but the 42 held atoms of the slab's 84 (W₈₄), in a periodic cell of 12.94 by 12.94 Å at 118° (1.48 nm²) that is 30 Å high.", "dft": "Plane-wave PAW DFT, with a cutoff of 510 eV (around which the plane waves fade out), a 2×2 mesh of k-points shifted from Γ by 0.5 and 0.5 of a step, Gaussian smearing of 0.2 eV and a dipole correction. Each gas is one molecule in a box, at the same cutoff. Structures were converged on r²SCAN+rVV10's own forces, nearly always to 0.04 eV/Å, and to 0.1 unless a doubt says otherwise, by our optimiser, in which a learned potential only chooses the next point. Each energy is then a single point with a search for lower electronic states, magnetic ones included. The values in optB88-vdW, rev-vdW-DF2 and RPBE are such single points on r²SCAN+rVV10's structures, and not those methods' own minima or saddles. RPBE has no dispersion term, so can put a state that dispersion binds, as it does a large adsorbed molecule, far too high.", "form": "Its form is the product of a first reaction on the clean face: scission of its S–H bond. Our rule on r²SCAN+rVV10's rates picked it as the likeliest to last, of the forms that were calculated. The hydrogen that it leaves on the face is taken to go as H₂, with no barrier calculated. The fragment may well go on to lose more, which this layer leaves out.", "search": "Molecules were added one at a time, from 981 starts in all, which the potential PET-MAD (PET-MAD-S 1.6, learned from r²SCAN without spin), with D3(BJ) added, relaxed and ranked. The molecules could change their sites, and evenly spaced starts were tried too. The best were also annealed from 450 K with a second learned potential. At each listed coverage DFT took a few steps from the best few of each search, and relaxed the lowest. A lower packing may exist.", "lower_forms": "In r²SCAN+rVV10, the search for a precursor's reactions on this layer found the layer with a hole 0.30 eV lower. In r²SCAN+rVV10, a start from the packing of an inhibitor with other tails found the cell with 9 molecules 0.50 eV lower. DFT relaxed each such form, in which molecules or protons have moved, and perhaps some of the face's own atoms and bonds. The energies below are the lowest forms', but the structures, their other properties and the run times are the first search's. The energy of taking one molecule from the full layer, or of filling its hole, doesn't use that other inhibitor's packing. RPBE wasn't run on all those forms, so some energies lack it."}, "known_errors": ["This method's transition states missed our check against measurements: r²SCAN+rVV10 put 18 of 19, mostly of small molecules on silicon and metals, lower against the gas than experiments do, and was off by 0.38 eV on average (76% of their mean size, or 3.7 decades in a rate at 250 °C), and rev-vdW-DF2 by 0.30 eV (59%). A second check judged r²SCAN+rVV10's mean errors by pass marks that we fixed beforehand. Its measurements are mostly of small molecules, and its desorptions mostly of weakly bound ones, near 200 K. The 55 free-energy barriers to desorption from metals were 22% off, mostly too high, which passes, but is no better than guessing one value for all (rev-vdW-DF2 was 30% off, mostly too low, and misses). Without Au and Ag r²SCAN+rVV10's error is 32%, which would miss. The 31 on bare oxides and graphite were 18% off, which passes (rev-vdW-DF2 was 29% off, and misses). The 20 prefactors of desorption were 1.5 decades off, mostly too high, which only just passes, but is no better than guessing one value for all. The 16 free-energy barriers to a first reaction on metals were 26% off, mostly too low, which misses (rev-vdW-DF2 was 26% off, mostly too low, and misses). The 14 free-energy barriers to a layer's decomposition on metals were 51% off, mostly too high, which misses, and is no better than guessing one value for all (rev-vdW-DF2 was 50% off, and misses). The worst was four times too high, in a perfect layer that left its fragments no free site, and 3 more layers gave no value. The 10 chances that a precursor reacts at a collision were 4.2 decades off, too high in 8, which misses, and is no better than guessing one value for all (rev-vdW-DF2 was 4.0 decades off, too high in 8, and misses). About half of those references are our estimates from the dose that saturates a face, whereas the calculation is for its best site. The 12 chances that H₂ or CH₄ reacts at a collision with a metal were 1.6 decades off, too high in 12, which passes (rev-vdW-DF2 was 1.0 decades off, too high in 10, and passes). The 43 full layers' densities were 27% off, which misses. On metals the outcome was right for 42 of 43 molecules that react on heating, and 18 of 27 that leave whole, which misses. Another 5 of its slowest cases hadn't ended. No rate was checked for a precursor of Mo, Ru or Hf, on a native oxide, or for any precursor on a layer.", "Of 30 random early layers that were searched again, twice as hard and from another seed, 28 (nine on conductors) were compared in r²SCAN+rVV10, as the other two had since been given another form. The full layer's count changed in 10 (36%), by one molecule in seven and by two in three, so its density is rough. At the same coverage the mean energy of adding moved by 0.05 eV on average (4% of its mean size), either way. The first molecule's moved by over 0.1 eV in five, and by 0.69 eV (32%) at most.", "Every molecule takes one form, that of the first on the clean face, and counts only if it lies about as close to the face as that. Later reactions, such as further bonds to the face or cross-links, are left out, as are the barriers to adding each molecule. The cell holds a whole number of molecules, so the density comes in steps of 0.67 per nm². A real layer has disorder and gaps that so small a cell can't show.", "Energies are electronic ones, extrapolated to no smearing, with no zero-point, thermal or entropy terms and no spin–orbit coupling. They hold for this slab and coverage, and the slab's size wasn't varied for this case.", "These are calculated steps on ideal slabs, and no forecast of whether or where a film grows, even where the methods agree. A rule that we built on such steps called 22 of 50 published cases of selective deposition rightly (44%), where always saying “no selectivity” gets 25."], "coverages": {"about": "An energy of adding is the equation's, for each molecule that was added since the row before, and is negative where that is favourable. Heights are those of each molecule's top atom above the clean face's four highest heavy atoms. The hidden share and the widest opening (a circle's diameter) are of the molecules' van der Waals spheres, seen from straight above. The spacing is the mean distance to the nearest molecule's foot. Charges are Bader's, for each molecule's largest fragment. All but the energies are r²SCAN+rVV10's.", "in_order": [{"molecules": 0, "per_nm2": 0.0, "dipole_e_Å": 0.07, "work_function_eV": 4.96}, {"molecules": 1, "per_nm2": 0.7, "energy_of_adding_eV": {"r²SCAN+rVV10": -3.06, "rev-vdW-DF2": -2.76, "optB88-vdW": -2.78, "RPBE": -1.42}, "bonds_to_the_face": {"S–W": {"for_each_molecule": 3.0, "mean_Å": 2.42}}, "heights_Å": [5.3], "spacing_Å": 12.9, "hidden_share": 0.27, "widest_opening_Å": 8.3, "charge_e": -0.63, "dipole_e_Å": 0.79, "work_function_eV": 4.08}, {"molecules": 2, "per_nm2": 1.3, "bonds_to_the_face": {"S–W": {"for_each_molecule": 3.0, "mean_Å": 2.44}}, "heights_Å": [4.9, 5.0], "spacing_Å": 5.8, "hidden_share": 0.55, "widest_opening_Å": 4.5, "charge_e": -0.68, "dipole_e_Å": 1.12, "work_function_eV": 3.68}, {"molecules": 3, "per_nm2": 2.0, "bonds_to_the_face": {"S–W": {"for_each_molecule": 3.0, "mean_Å": 2.43}}, "heights_Å": [5.2, 5.3, 5.5], "spacing_Å": 5.3, "hidden_share": 0.81, "widest_opening_Å": 2.5, "charge_e": -0.69, "dipole_e_Å": 1.41, "work_function_eV": 3.33}, {"molecules": 4, "per_nm2": 2.7, "bonds_to_the_face": {"S–W": {"for_each_molecule": 3.0, "mean_Å": 2.45}}, "heights_Å": [5.5, 6.0, 6.2, 7.8], "spacing_Å": 5.5, "hidden_share": 0.96, "widest_opening_Å": 1.0, "charge_e": -0.66, "dipole_e_Å": 1.47, "work_function_eV": 3.25}, {"molecules": 5, "per_nm2": 3.4, "bonds_to_the_face": {"S–W": {"for_each_molecule": 3.0, "mean_Å": 2.46}}, "heights_Å": [6.4, 7.7, 7.9, 8.4, 8.8], "spacing_Å": 4.5, "hidden_share": 0.98, "widest_opening_Å": 0.6, "charge_e": -0.67, "dipole_e_Å": 1.65, "work_function_eV": 3.04}, {"molecules": 6, "per_nm2": 4.0, "bonds_to_the_face": {"S–W": {"for_each_molecule": 3.0, "mean_Å": 2.46}}, "heights_Å": [8.1, 8.1, 8.1, 9.0, 9.0, 9.0], "spacing_Å": 4.5, "hidden_share": 1.0, "widest_opening_Å": 0.0, "charge_e": -0.68, "dipole_e_Å": 1.83, "work_function_eV": 2.82}, {"molecules": 7, "per_nm2": 4.7, "bonds_to_the_face": {"S–W": {"for_each_molecule": 3.0, "mean_Å": 2.45}}, "heights_Å": [9.1, 9.2, 9.3, 9.3, 9.3, 9.5, 9.6], "spacing_Å": 3.9, "hidden_share": 1.0, "widest_opening_Å": 0.0, "charge_e": -0.67, "dipole_e_Å": 2.01, "work_function_eV": 2.59}, {"molecules": 8, "per_nm2": 5.4, "bonds_to_the_face": {"S–W": {"for_each_molecule": 2.9, "mean_Å": 2.46}}, "heights_Å": [9.6, 9.8, 10.0, 10.2, 10.2, 10.3, 10.4, 10.4], "spacing_Å": 3.6, "hidden_share": 1.0, "widest_opening_Å": 0.1, "charge_e": -0.64, "dipole_e_Å": 2.03, "work_function_eV": 2.58}, {"molecules": 9, "per_nm2": 6.1, "is": "the full layer", "bonds_to_the_face": {"S–W": {"for_each_molecule": 2.9, "mean_Å": 2.48}}, "heights_Å": [10.6, 10.6, 10.6, 10.6, 10.6, 10.6, 10.6, 10.7, 10.7], "spacing_Å": 3.6, "hidden_share": 0.99, "widest_opening_Å": 0.3, "charge_e": -0.63, "dipole_e_Å": 2.09, "work_function_eV": 2.5}, {"molecules": 10, "per_nm2": 6.7, "is": "one more than the full layer", "bonds_to_the_face": {"S–W": {"for_each_molecule": 2.8, "mean_Å": 2.49}}, "heights_Å": [10.6, 10.6, 10.6, 10.6, 10.7, 10.7, 10.7, 10.7, 10.8, 10.8], "spacing_Å": 3.5, "hidden_share": 0.99, "widest_opening_Å": 0.2, "charge_e": -0.61, "dipole_e_Å": 2.11, "work_function_eV": 2.48}]}, "full_layer": {"criterion": "By our own criterion the layer is full once further molecules would each gain over 2.0 eV less than the first, on average. That is, roughly and within bounds of our own, how much more weakly a molecule could bind and still be taken up and stay at 200 °C.", "molecules": 9, "per_nm2": 6.1, "count_by_each_method_among_the_listed_coverages": {"r²SCAN+rVV10": 9, "rev-vdW-DF2": 9, "optB88-vdW": 9, "RPBE": 9}}, "values": [{"quantity": "the energy of adding the first molecule", "eV": {"r²SCAN+rVV10": -3.06, "rev-vdW-DF2": -2.76, "optB88-vdW": -2.78, "RPBE": -1.42}, "agreement": "The slab's 3 methods with dispersion agree on the sign, and span 0.30 eV, or 10% of r²SCAN+rVV10's value. RPBE, without dispersion, has the same sign as r²SCAN+rVV10."}, {"quantity": "the mean energy of adding a molecule, up to the full layer", "eV": {"r²SCAN+rVV10": -2.79, "rev-vdW-DF2": -2.59, "optB88-vdW": -2.74, "RPBE": -0.95}, "agreement": "The slab's 3 methods with dispersion agree on the sign, and span 0.20 eV, or 7% of r²SCAN+rVV10's value. RPBE, without dispersion, has the same sign as r²SCAN+rVV10."}], "notes": ["On a 3×3 mesh of k-points, r²SCAN+rVV10 moves the first molecule's energy by -0.10 eV (3%).", "On a 3×3 mesh of k-points, r²SCAN+rVV10 moves the full layer's mean energy by -0.01 eV (0%)."], "structure": {"about": "The full layer as r²SCAN+rVV10 relaxed it, in Å, without the hydrogens on carbon. The vacuum lies along +z.", "cell_in_the_plane": [[12.94, 0.0], [-5.99, 11.47]], "molecules": ["C -0.51 9.61 22.35; C -0.83 8.85 21.07; C -0.49 9.62 19.80; C -0.81 8.85 18.53; C -0.39 9.59 17.26; C -0.67 8.79 16.00; S 0.09 9.65 14.51", "C 3.57 1.90 22.37; C 3.08 1.26 21.08; C 3.62 1.94 19.82; C 3.13 1.29 18.54; C 3.61 2.00 17.28; C 3.09 1.36 16.01; S 3.53 2.39 14.52", "C 1.20 5.31 22.44; C 0.78 4.59 21.16; C 1.22 5.31 19.90; C 0.82 4.58 18.63; C 1.26 5.28 17.34; C 0.82 4.46 16.15; S 1.25 5.14 14.47", "C 3.56 9.24 22.41; C 3.14 8.53 21.13; C 3.60 9.23 19.86; C 3.16 8.50 18.60; C 3.61 9.17 17.30; C 3.14 8.35 16.12; S 3.61 9.02 14.45", "C 7.57 2.18 22.34; C 7.38 1.34 21.09; C 7.53 2.14 19.80; C 7.33 1.29 18.55; C 7.54 2.06 17.25; C 7.40 1.17 16.02; S 8.26 1.94 14.56", "C 5.77 5.82 22.35; C 5.23 5.20 21.08; C 5.79 5.83 19.81; C 5.26 5.19 18.53; C 5.79 5.86 17.27; C 5.26 5.22 15.99; S 5.81 6.23 14.51", "C -4.69 9.46 22.32; C -5.20 8.83 21.03; C -4.66 9.51 19.78; C -5.20 8.90 18.49; C -4.71 9.62 17.24; C -5.33 9.08 15.96; S -4.85 10.14 14.49", "C -1.65 1.23 22.38; C -1.08 0.68 21.08; C -1.73 1.27 19.84; C -1.12 0.77 18.54; C -1.69 1.46 17.31; C -1.01 1.09 16.01; S -1.38 2.41 14.75", "C 10.11 5.82 22.37; C 9.72 5.11 21.08; C 10.12 5.87 19.82; C 9.70 5.16 18.54; C 10.17 5.87 17.28; C 9.76 5.14 16.02; S 10.65 5.85 14.53"], "atoms_of_the_face_that_they_are_bonded_to": "W 2.36 3.81 12.78; W 2.13 6.57 12.61; W -0.59 8.19 12.62; W -0.78 10.93 12.63; W 5.03 2.19 12.62; W 4.83 4.92 12.62; W 4.68 7.65 12.77; W 1.91 9.32 12.76; W 7.72 0.54 12.62; W 7.53 3.29 12.66; W 7.35 6.02 12.63; W 4.49 10.46 12.63; W 10.24 1.66 12.80; W 10.01 4.38 12.62; W -3.09 7.12 12.63; W 7.16 8.74 12.62; W 0.04 -0.01 12.66; W -0.19 2.69 12.67; W -0.42 5.50 12.75; W -3.27 9.83 12.64; W 2.53 1.08 12.64"}, "run_times": ["search for a layer's packing with the learned potential PET-MAD and D3(BJ), 10 runs (104 to 284 atoms): 292 to 2,511 s each on 32 vCPUs (AMD EPYC).", "r²SCAN+rVV10 relaxation, with the learned potential PET-MAD choosing the steps, 3 runs (84 to 244 atoms): 119 to 492 s each on 16 vCPUs (AMD EPYC).", "r²SCAN+rVV10 single point, with a search for lower electronic states, 13 runs (84 to 284 atoms): 994 to 2,068 s each on 16 vCPUs (AMD EPYC, Intel Xeon).", "anneals by molecular dynamics, and relaxations with a learned potential, and not DFT, 10 runs (104 to 284 atoms): 144 to 218 s each on one shared H100.", "r²SCAN+rVV10 start of a relaxation, with the learned potential PET-MAD choosing the steps, 50 runs (104 to 284 atoms): 201 to 972 s each on 16 vCPUs (AMD EPYC, Intel Xeon).", "r²SCAN+rVV10 relaxation of a molecule in the DFT code, with the learned potential PET-MAD choosing the steps, 2 runs (2 to 21 atoms): 13 to 70 s each on 8 vCPUs (AMD EPYC).", "r²SCAN+rVV10 single point of a molecule in the DFT code, with a search for lower electronic states, 2 runs (2 to 21 atoms): 14 to 70 s each on 8 vCPUs (AMD EPYC).", "search for a layer's weakest molecule with the learned potential PET-MAD and D3(BJ) (264 atoms): 195 s on 16 vCPUs (AMD EPYC).", "rev-vdW-DF2 single point, with a search for lower electronic states, 12 runs (84 to 284 atoms): 573 to 1,088 s each on 16 vCPUs (AMD EPYC, Intel Xeon).", "optB88-vdW single point, with a search for lower electronic states, 12 runs (84 to 284 atoms): 627 to 1,226 s each on 16 vCPUs (AMD EPYC, Intel Xeon).", "RPBE single point, with a search for lower electronic states, 12 runs (84 to 284 atoms): 614 to 1,142 s each on 16 vCPUs (AMD EPYC, Intel Xeon).", "rev-vdW-DF2 single point of a molecule in the DFT code, with a search for lower electronic states, 2 runs (2 to 21 atoms): 14 to 48 s each on 8 vCPUs (AMD EPYC).", "optB88-vdW single point of a molecule in the DFT code, with a search for lower electronic states, 2 runs (2 to 21 atoms): 14 to 50 s each on 8 vCPUs (AMD EPYC).", "RPBE single point of a molecule in the DFT code, with a search for lower electronic states, 2 runs (2 to 21 atoms): 7 to 26 s each on 8 vCPUs (AMD EPYC).", "r²SCAN+rVV10 single point, with a search for lower electronic states, 3 runs (84 to 264 atoms): 734 to 1,207 s each on 32 vCPUs (AMD EPYC)."]}